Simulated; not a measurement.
{"formula": "ScTi4N5", "space_group": "Immm", "property": "surface energy and work function", "of": {"face": "(0 1 1)", "terminations": ["N, with Ti at 0.41 Å, N at 0.81 Å, Ti at 1.21 Å, N at 1.63 Å, Ti at 2.05 Å, N at 2.45 Å and Ti at 2.86 Å beneath it as cut", "Sc, with N at 0.43 Å beneath it as cut"]}, "method": {"name": "r²SCAN on a slab", "program": "dft", "known_error": "In our r²SCAN tests, work functions were 0.2 eV too low on average and up to 0.7 (37 faces of 16 crystals), and five elements' mean surface energies within 21% of measurement; compounds' are untested."}, "notes": ["The surface stress is rough: in our test on one face of a metal, it went from 0.8 to 1.9 N/m with the mesh and the thickness.", "The cut breaks 25.2 Ti–Ti (2.99 to 3.03 Å), 21.0 Sc–Ti (3.05 to 3.07 Å), 16.8 Ti–N (2.14 Å) and 12.6 Sc–N (2.14 to 2.19 Å) bonds per nm², for the two new faces together.", "The slab's two sides differ, so its energy and stress are their means, and any pair of numbers is in the order of the terminations.", "The slab is bare and stoichiometric. A learned potential (PET-OMat) chose its cut and starting positions, from which r²SCAN relaxed it, with its middle held. A reconstruction may have been missed, and no other thickness was tried."], "values": {"mean_surface_energy_J_per_m2": 2.2, "work_function_eV": [3.84, 2.89], "mean_tensile_surface_stress_averaged_over_directions_N_per_m": 2.4, "outer_atoms_move_out_from_slab_middle_A": [{"N": -0.17}, {"Sc": -0.01}]}, "structure": {"cell": {"a": 3.025, "b": 4.285, "c": 15.128}, "sites": [["Sc", "2a", 0, 0, 0], ["Ti", "4i", 0, 0, 0.2028], ["Ti", "4i", 0, 0, 0.3975], ["N", "2d", 0.5, 0, 0.5], ["N", "4j", 0.5, 0, 0.1044], ["N", "4j", 0.5, 0, 0.3001]], "relaxed_in": "r²SCAN", "starting_structure": "a calculated one from the Alexandria database", "slab": {"atoms": 30, "thickness_A": 12.4, "surface_cell": {"a": 3.02, "b": 8.01, "gamma": 79.1}}}, "ground_state": {"method": "r²SCAN", "program": "dft", "energy_above_hull_meV_per_atom": 13, "magnetic_order": "none"}, "notes_on_the_results": {"notes": ["Another cut of this face gives 2.12 J/m².", "Another cut of this face gives 1.91 J/m²."]}, "run_times": {"this_property": ["The learned potential PET-OMat, first guess at the structure, which DFT may not use (10 atoms): 7 s on 4 vCPUs (Intel Xeon).", "The learned potential PET-OMat, screening and relaxations of candidate slabs, 3 runs (at most 112 atoms): from 31 s (1 face) to 1.8 min (14 faces) on 16 vCPUs (Intel Xeon), summing to 3.0 min.", "r²SCAN relaxation in a fixed cell (50 atoms, 36 k-points, cell with vacuum, 6 steps): 1.8 min on 4 vCPUs (Intel Xeon 6975P-C).", "r²SCAN single point (50 atoms, 72 k-points, cell with vacuum): 4 s on one H100 GPU.", "r²SCAN single point (10 atoms, 2,232 k-points): 84 s on 4 vCPUs (Intel Xeon Platinum 8488C).", "r²SCAN relaxation in a fixed cell, 4 runs (cell with vacuum, 5 steps): from 23 s (40 atoms, 54 k-points) to 68 s (60 atoms, 30 k-points) on 16 vCPUs (AMD EPYC), summing to 3.6 min.", "r²SCAN single point, 7 runs: from 23 s (40 atoms, 117 k-points, cell with vacuum) to 1.7 min (60 atoms, 63 k-points, cell with vacuum) on 16 vCPUs (AMD EPYC), summing to 6.2 min.", "Together these used 3.6 vCPU-hours and 4 s of an H100.", "These runs were for 5 cuts of its faces together."]}}